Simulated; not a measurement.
{"formula": "BaPrMn2O6", "space_group": "P4/mmm", "property": "magnetic moments under pressure", "method": {"name": "r²SCAN+U (U = 1.7 eV on Mn), from cells of slightly less and more volume with the shape and atoms relaxed, at 0 K", "program": "our DFT code", "known_error": "In our tests of r²SCAN on three strongly magnetic metals, the net moment's fall with pressure was within 12% of the measured one in two of them, but three times too small in YFe₂, and in 29 crystals whose d ln m/d ln V was 1 or more, another meta-GGA found no magnetic order in half, and typically differed by a factor of two in the rest; none of those tests used our PAW files with 4f in the core."}, "notes": ["The remaining notes are on the crystal's structure and ground state.", "Pr is calculated as trivalent, with its 4f electrons held in the core, so their moment and levels are left out. Its PAW file is pslibrary's, regenerated with an added f projector that was set by agreement with VASP.", "r²SCAN+U can choose the wrong magnetic order, or give one to a crystal that really has none."], "caution": "The crystal's structure or ground state is in some doubt; see the notes after the results.", "values": {"log_moment_slope_with_log_volume": 0.48, "hydrostatic_bulk_modulus_GPa": 177}, "structure": {"cell": {"a": 3.903, "c": 7.797}, "sites": [["Ba", "1a", 0, 0, 0], ["Pr", "1b", 0, 0, 0.5], ["Mn", "2h", 0.5, 0.5, 0.2528], ["O", "1c", 0.5, 0.5, 0], ["O", "1d", 0.5, 0.5, 0.5], ["O", "4i", 0, 0.5, 0.2712]], "relaxed_in": "r²SCAN+U (U = 1.7 eV on Mn)", "starting_structure": "a calculated one from the Materials Project"}, "ground_state": {"method": "r²SCAN+U", "program": "our DFT code", "energy_above_hull_meV_per_atom": 1, "magnetic_order_without_4f_moments": "ferromagnetic"}, "notes_on_the_results": {"notes": ["With 2% less and more volume (steps of 0.02 in ln V), and the shape and atoms relaxed, in the same magnetic order, the pressure changes by +3.71 and −3.36 GPa, which is a bulk modulus of 177 GPa. Each 1% of volume changes a by 0.33% and c by 0.34%.", "The integral of the spin density's size, which is 0.79 μB per atom, changes by −0.92% when squeezed and by +1.00% when stretched, so d ln m/d ln V is 0.48. The net moment doesn't change.", "The remaining notes are on the crystal's structure and ground state.", "The Mn ions lie on a symmetry axis and, by a rough count from the net moment, may have their d level partly filled, and no run started from a Jahn–Teller distortion that alternates from ion to ion. So r²SCAN+U could have missed a gap that needs such a distortion, or an order of the orbitals or charges.", "The crystal comes out as a metal with its U, which suits insulators: a U favours moments, and an order of charges or orbitals that would open a gap can be missed."]}, "run_times": {"this_property": ["Our DFT code, r²SCAN+U relaxation in a fixed cell, 5 runs (10 atoms, 810 k-points, spin-polarised): from 16 s (3 steps) to 27 s (4 steps) on 16 vCPUs (AMD EPYC), summing to 1.8 min."]}}